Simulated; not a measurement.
{"formula": "MnCrO3", "space_group": "P-1", "property": "Bader charges", "method": {"name": "r²SCAN+U (U = 1.7 eV on Mn and 1 eV on Cr), with Bader's analysis of the density", "program": "our DFT code", "known_error": "In our tests on over 100 crystals, our DFT code's and VASP's mean charges of an element differed by 0.01 e in the median, and by about 0.3 e at most, in perchlorates, where our DFT code's match a calculation with all the electrons."}, "notes": ["A Bader charge is not an oxidation state: in a salt it's usually smaller, and in an alloy it also counts how the atoms share the space.", "Our own script averages the atoms' charges, and gives any maximum of the density on a bond between two like atoms of a non-metal or metalloid to those atoms.", "The remaining notes are on the crystal's structure and ground state.", "In our tests on oxides, the gap in r²SCAN with a U missed measured ones by 0.5 eV on average, and was about as often too wide as too narrow.", "r²SCAN+U can choose the wrong magnetic order, or give one to a crystal that really has none.", "With a U, an order of the d orbitals can distort a crystal far more than it really does."], "caution": "The crystal's structure or ground state is in some doubt; see the notes after the results.", "values": {"mean_charges_e": {"Mn": 1.82, "Cr": 1.88, "O": -1.23}, "mean_basin_volumes_Å3": {"Mn": 8.0, "Cr": 7.7, "O": 11.5}}, "structure": {"cell": {"a": 4.888, "b": 5.025, "c": 5.281, "alpha": 63.41, "beta": 89.2, "gamma": 62.83}, "sites": [["Mn", "2i", 0.1437, 0.2141, 0.4435], ["Cr", "2i", 0.3473, 0.8063, 0.037], ["O", "2i", 0.0512, 0.0017, 0.2532], ["O", "2i", 0.2695, 0.282, 0.7515], ["O", "2i", 0.4193, 0.3362, 0.2302]], "relaxed_in": "r²SCAN+U (U = 1.7 eV on Mn and 1 eV on Cr)", "starting_structure": "a calculated one from the Open Quantum Materials Database"}, "ground_state": {"method": "r²SCAN+U", "program": "our DFT code", "energy_above_hull_meV_per_atom": 41, "magnetic_order": "antiferromagnetic", "kind_of_order_is_decided_in_this_method": false}, "notes_on_the_results": {"notes": ["The remaining notes are on the crystal's structure and ground state.", "The crystal's relaxation began in space group R-3 with 10 atoms in the primitive cell, and didn't keep that symmetry.", "The magnetic order is undecided, since the states that were compared may fill their orbitals differently.", "Against the structure on which the magnetic orders were first compared, the lowest one's relaxation strains the crystal by up to 6.0% and shifts atoms by up to 0.13 Å."]}, "run_times": {"this_property": ["Our DFT code, r²SCAN+U single point with Bader charges (20 atoms, 192 k-points, spin-polarised): 1.8 min on 16 vCPUs (AMD EPYC)."]}}